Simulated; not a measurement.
{"property": "migration barrier of a dopant or an impurity", "host": "InGaAs2", "host_structure": "ordered zinc-blende", "guest": "Mg", "defect": "interstitial Mg", "charge": 2, "unpaired_electrons": 0, "choice_of_charge": "Only this charge was tried. It needn't be the stable one at a given Fermi level.", "definition": "The highest point of the lowest path that was found on which the guest can travel without end in at least one direction, counted from the defect's lowest form (a form is a relaxed local minimum), at a fixed charge and spin. As for diffusion in equilibrium, the path needn't pass through that form, though a guest that starts there has to get out of it first. The guest may take a host atom's site while that atom stays beside it (within 3.3 Å for the lowest form, unless the path has a lower one, and about 4.7 Å on the way, or 0.3 Å more in the larger cell). It leaves out the energy to form the defect, and any trapping at others.", "method": "Plane-wave PAW DFT in our DFT code, on the host's r²SCAN lattice, with the supercell fixed and all atoms free. Forms were relaxed from many starts and joined by climbing-image elastic bands, in r²SCAN at 420 eV, in 64 sites with 2×2×2 k-points. The search then went on from its low forms and hops in 144 sites with one mean-value k-point. In all it took 79 relaxations and 24 bands in r²SCAN. r²SCAN's barrier is from single points on the deciding structures, at 520 eV with 2×2×2 k-points. HSE06's adds to each of those the change from r²SCAN to HSE06 in the 64-site cell, where both relaxed the forms and the bands. HSE06 had no search of its own. The barrier has no spin polarisation. Single points at 420 eV, with the searches' k-points, then tested the lowest form and the highest saddle against r²SCAN's triplet and, if that lay under 2.5 eV above, against a start with opposite spins. Warnings about magnetism can come from those. A charged cell has a uniform background, and no correction, which would nearly cancel in a barrier. There is no zero-point, thermal, spin–orbit or added dispersion term.", "known_errors": "Against measured barriers of interstitials, r²SCAN missed 13 in covalent semiconductors, mostly silicon, by 0.11 eV on average (at worst 0.75 too low); 5 of H, Li and He in TiO₂, SnO₂ and In₂O₃ by 0.42 eV on average (at worst 1.15 too low); and 10 loosely measured ones, most in nitrides, by 0.43 eV on average (at worst 1.15 too low). HSE06 did about as well. None was of a halogen or in HfO₂, ZrO₂ or Al₂O₃, and a measured barrier can include trapping or be along a harder direction. The search can miss a lower form or path. A second one, with other random starts and twice the effort, moved 3 of 97 barriers by over 0.1 eV. VASP, on the same structures, came within 0.02 eV of 18 r²SCAN barriers of closed-shell defects in hosts with a gap, on average, and 0.11 at worst.", "migration_barrier_eV": {"r2SCAN": 0.87, "HSE06": 0.88}, "r2SCAN_barrier_is_for_travel": "within the (0 0 1) plane", "directions": {"about": "These are r²SCAN's as relaxed, and those by extent count from form A. Directions and planes are in the conventional cell, and stand for their equivalents, which together may span more dimensions than one path does. All but the lowest had a lighter search, and so are upper bounds.", "r2SCAN_barriers_by_extent_of_travel_eV": {"within the (0 0 1) plane": 0.86, "in all three dimensions": 0.94}}, "path": {"about": "Structures and energies here are r²SCAN's as relaxed, before the final single points, and energies count from form A. A letter stands for all of a form's copies by symmetry, and a hop may be taken either way. Up to five of the lowest forms are listed, with those on the path. Other atoms than those named may lie well off their sites.", "forms": {"A": {"r2SCAN_energy_eV": 0.0, "is": "Mg between the sites. Nearest to the guest are 4 As at 2.56 Å, 4 Ga at 3.05 Å and 2 In at 3.10 to 3.11 Å."}, "B": {"r2SCAN_energy_eV": 0.15, "is": "Mg between the sites. Nearest to the guest are 4 As at 2.63 Å, 2 Ga at 3.05 to 3.06 Å and 4 In at 3.09 Å."}, "C": {"r2SCAN_energy_eV": 0.43, "is": "Mg between the sites. Nearest to the guest are 2 Ga at 2.73 Å, 6 As at 2.79 to 3.10 Å and 2 In at 2.86 Å."}, "D": {"r2SCAN_energy_eV": 1.2, "is": "Mg on a site of Ga, with a displaced Ga atom 3.0 Å from it. Nearest to the guest are 2 As at 2.54 Å, 2 As at 2.74 Å and 1 Ga at 2.96 Å."}}, "hops": [{"hop": 1, "between": ["A", "C"], "largest_moves": "Mg by 2.5 Å", "r2SCAN_energies_along_it_eV": [0.0, 0.46, 0.86, 0.75, 0.53, 0.43], "is_the_highest": true}], "a_sequence_of_hops_that_repeats": [1, 1], "at_the_highest_saddle": "Nearest to the guest are 3 As at 2.49 to 2.52 Å, 2 Ga at 2.70 Å and 1 In at 2.80 Å."}, "r2SCAN_as_relaxed_by_sites_in_the_supercell_eV": {"64": 0.86, "144": 0.86, "64, for the larger cell's form and saddle": 0.86}, "structures": {"about": "The cells are the host's r²SCAN ones. The atoms are those within 4.5 Å of the guest, in Å from it, as r²SCAN relaxed them. The saddle needn't lie beside the lowest form.", "space_group": "P-4m2 (115)", "conventional_cell_ang": [[4.153, 0.0, 0.0], [0.0, 4.153, 0.0], [0.0, 0.0, 5.924]], "supercell_ang": [[12.458, 0.0, 11.847], [0.0, 12.458, 11.847], [0.0, -12.458, 11.847]], "lowest_form": ["Mg 0.00 0.00 0.00", "As -2.14 0.00 1.41", "As 0.00 -2.13 -1.41", "As 2.14 0.00 1.41", "As 0.00 2.14 -1.41", "Ga 2.16 -2.16 0.00", "Ga -2.16 -2.16 0.00", "Ga 2.16 2.16 0.00", "Ga -2.16 2.16 0.00", "In 0.00 0.00 3.10", "In 0.00 0.00 -3.11"], "highest_saddle": ["Mg 0.00 0.00 0.00", "As 1.04 0.00 2.26", "As -1.15 -2.15 -0.65", "As -1.15 2.15 -0.65", "Ga 1.08 2.32 0.86", "Ga 1.08 -2.32 0.86", "In -1.28 0.00 -2.48", "In 3.03 0.00 -2.20", "As 3.05 2.09 -0.60", "As 3.05 -2.09 -0.60", "As -3.17 0.00 2.12", "Ga -3.23 -2.08 0.77", "Ga -3.23 2.08 0.77", "In -1.14 0.00 3.77", "As 0.96 0.00 -3.82"]}, "warnings_in_any_run_including_those_set_aside": {"cutoff_below_recommended": "The cutoff of 420 eV is below the recommended 500 eV.", "neb_end_point": "The last end point is at least 0.409 eV higher than another geometry on the same side of the energy maximum, so the barrier from this end point is underestimated.", "lost_moment": "An atom or the cell lost its initial magnetic moment."}, "run_times": ["a first look at one charge, with several r²SCAN relaxations side by side, in our DFT code (65 atoms): 999 s on 16 vCPUs (AMD EPYC).", "a stretch of the search, which is many r²SCAN relaxations and elastic bands, in our DFT code, 3 runs (65 to 145 atoms): 2,425 to 6,353 s each on 16 vCPUs (AMD EPYC).", "r²SCAN single point, in our DFT code, 2 runs (65 atoms): 74 to 79 s each on 16 vCPUs (AMD EPYC).", "r²SCAN single point, at the higher cutoff and on the finer mesh, in our DFT code, 4 runs (145 atoms): 262 to 459 s each on 16 vCPUs (AMD EPYC).", "relaxations in r²SCAN and then in HSE06, in our DFT code, 2 runs (65 atoms): 351 to 434 s each on 16 vCPUs (AMD EPYC).", "elastic bands in r²SCAN and then in HSE06, with their ends' relaxations, in our DFT code, 2 runs (65 atoms): 1,246 to 1,353 s each on 16 vCPUs (AMD EPYC).", "HSE06 single point, in our DFT code (65 atoms): 415 s on 16 vCPUs (AMD EPYC).", "r²SCAN single points that test a closed shell against spin-polarised states, in our DFT code (145 atoms): 632 s on 16 vCPUs (AMD EPYC).", "r²SCAN and HSE06 single points that test a closed shell against spin-polarised states, in our DFT code, 2 runs (65 atoms): 2,098 to 2,585 s each on 16 vCPUs (AMD EPYC)."]}